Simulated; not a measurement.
{"formula": "Sr6ScGa(BO3)6", "space_group": "R-3", "property": "relaxed structure and formation energy", "method": {"name": "r²SCAN", "program": "dft", "known_error": "On oxides and halides in our tests, it missed measured formation enthalpies by 0.07 eV per atom and volumes by 1% on average. Its competing phases and elements may have used any of our builds. Put on one zero, their energies agreed within 0.13 meV per atom in nine of ten, but about one magnetic run in fifty ended in another state."}, "notes": ["A learned potential took the relaxation's first steps, and DFT finished it. No distortion of lower symmetry was looked for, except any that an order of spins or orbitals brings, so the crystal may be unstable against one.", "The hull is built from a list of measured and predicted phases of these elements, in the same method. Most of those were relaxed by a learned potential and then loosely by DFT, which in a few left the potential's cell as it was.", "In our tests the cohesive energies of 22 transition metals missed by 0.4 eV per atom on average, and a compound carries its elements' errors in proportion.", "A label such as O1 counts that element's sites, in the structure's order.", "Our list of phases has no other structure of this formula, so none was compared.", "The gap in r²SCAN is typically 20 to 30% too narrow, by our tests."], "structure": {"cell": {"a": 12.069, "c": 9.051}, "sites": [["Sr", "18f", 0.0404, 0.4721, 0.3053], ["Sc", "3a", 0, 0, 0], ["Ga", "3b", 0, 0, 0.5], ["B", "18f", 0.0559, 0.1883, 0.2367], ["O", "18f", 0.0091, 0.264, 0.188], ["O", "18f", 0.0292, 0.8766, 0.1428], ["O", "18f", 0.0463, 0.157, 0.3853]], "relaxed_in": "r²SCAN", "before_relaxation": {"source": "a calculated one from the Materials Cloud three-dimensional crystals database, as copied in the data set Massive Atomic Diversity", "space_group": "R-3", "cell": {"a": 11.979, "c": 9.027}, "sites": [["Sr", "18f", 0.0402, 0.4718, 0.3049], ["Sc", "3a", 0, 0, 0], ["Ga", "3b", 0, 0, 0.5], ["B", "18f", 0.0557, 0.1883, 0.2359], ["O", "18f", 0.0093, 0.2651, 0.1856], ["O", "18f", 0.0272, 0.8753, 0.1429], ["O", "18f", 0.0464, 0.1586, 0.3859]]}}, "values": {"formation_energy_eV_per_atom": -3.044, "energy_above_hull_meV_per_atom": 0, "cohesive_energy_eV_per_atom": 6.35, "band_gap_eV": 5.35, "gap_is_direct": true, "least_direct_gap_eV": 5.35, "density_g_per_cm3": 4.33, "volume_Å3_per_atom": 11.89, "magnetic_order": "none", "dimensions_of_bonding": 3, "is_polar": false, "nearest_neighbours_Å": {"B–O": 1.36, "Ga–O": 1.98, "Sc–O": 2.13, "Sr–O": 2.53}, "neighbours": {"Sr": "9 O at 2.53 to 2.79 Å [1 more O at 3.47 Å]", "Sc": "6 O at 2.13 Å [ScO₆ octahedron]", "Ga": "6 O at 1.98 Å [GaO₆ octahedron, angles 85 to 95°]", "B": "3 O (1 at 1.36 and 2 at 1.39 Å)", "O1": "1 B at 1.36 Å and 4 Sr at 2.55 to 2.77 Å", "O2": "1 B at 1.39 Å, 1 Sc at 2.13 Å (B–O–Sc 112°) and 2 Sr at 2.53 and 2.71 Å", "O3": "1 B at 1.39 Å, 1 Ga at 1.98 Å (B–O–Ga 136°) and 3 Sr (1 at 2.63, 1 at 2.70 and 1 at 2.79 Å)"}, "shortest_distances_of_other_pairs_Å": {"Sr–B": 2.88, "Sr–Ga": 3.36, "Sr–Sr": 3.81, "Sr–Sc": 3.96}, "lowest_mixture_of_other_formulas": [{"formula": "Sr3Sc(BO3)3", "space_group": "R-3", "share_of_atoms": 0.5, "formation_energy_eV_per_atom": -3.181, "structure_is_from": "the Materials Project"}, {"formula": "SrGaO(BO3)", "space_group": "Pccn", "share_of_atoms": 0.219, "formation_energy_eV_per_atom": -2.698, "structure_is_from": "the Materials Project"}, {"formula": "Sr3(BO3)2", "space_group": "R-3c", "share_of_atoms": 0.172, "formation_energy_eV_per_atom": -3.097, "structure_is_from": "the Materials Project"}, {"formula": "SrB2O4", "space_group": "P2_1/c", "share_of_atoms": 0.109, "formation_energy_eV_per_atom": -2.923, "structure_is_by_analogy": true}], "energy_above_that_mixture_meV_per_atom": -11}, "notes_on_the_results": {"notes": ["Through its 9 O, Sr shares faces with 2 Sr and 1 Ga, edges with 5 Sr and 3 B, and corners with 4 Sr, 2 Sc and 3 B. Through its 6 O, Sc shares corners with 12 Sr and 6 B. Through its 6 O, Ga shares faces with 6 Sr, and corners with 6 B. Through its 3 O, B shares edges with 3 Sr, and corners with 3 Sr, 1 Sc and 1 Ga.", "The formation energy is relative to fcc Sr (ferromagnetic in r²SCAN, unlike the real metal; the moments lower that metal by about 8 meV per Sr atom), hcp Sc (ferromagnetic in r²SCAN, unlike the real metal; the moments lower that metal by about 40 meV per Sc atom), α-Ga, α-rhombohedral B and O₂ molecules.", "The SrB₂O₄ in the mixture lies 7 meV per atom below a measured form, which is in space group Pbcn (COD 2004652).", "No moments survive from a start with parallel spins.", "The band gap is direct, at the zone-boundary point k = (0.5, 0, 0.5). Here k is in the reciprocal axes of the conventional cell."]}, "run_times": {"relaxation_and_ground_state": ["The learned potential PET-MAD, first guess at the structure, which DFT may not use (32 atoms): 16 s on 4 vCPUs (AMD EPYC).", "r²SCAN single point (32 atoms, 3×3×3 k-mesh, spin-polarised): 12 s on 4 vCPUs (AMD EPYC).", "r²SCAN single point (32 atoms, 100 k-points): 26 s on 16 vCPUs (AMD EPYC).", "r²SCAN relaxation (32 atoms, 3×3×3 k-mesh, 5 steps): 10 s on 16 vCPUs (AMD EPYC).", "r²SCAN single point with band energies, 2 runs (32 atoms, 3×3×3 k-mesh): 10 s (bands at 51 k-points) and 11 s (bands at 40 k-points) on 16 vCPUs (AMD EPYC).", "Together these used 17 vCPU-minutes."]}}